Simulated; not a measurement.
{"formula": "Nb2Ir2In", "space_group": "P4/mbm", "property": "Bader charges", "method": {"name": "r²SCAN, with Bader's analysis of the density", "program": "our DFT code", "known_error": "In our tests on over 100 crystals, our DFT code's and VASP's mean charges of an element differed by 0.01 e in the median, and by about 0.3 e at most, in perchlorates, where our DFT code's match a calculation with all the electrons."}, "notes": ["A Bader charge is not an oxidation state: in a salt it's usually smaller, and in an alloy it also counts how the atoms share the space.", "Our own script averages the atoms' charges, and gives any maximum of the density on a bond between two like atoms of a non-metal or metalloid to those atoms.", "Electrons between the atoms, as in an electride, count as an atom's unless the density has a maximum there.", "The values leave out spin–orbit coupling."], "structure": {"cell": {"a": 7.711, "c": 2.938}, "sites": [["Nb", "4g", 0.1637, 0.6637, 0], ["Ir", "4h", 0.3711, 0.8711, 0.5], ["In", "2b", 0, 0, 0.5]], "relaxed_in": "r²SCAN", "starting_structure": "a calculated one from the Alexandria database"}, "values": {"mean_charges_e": {"Nb": 1.34, "Ir": -1.4, "In": 0.12}, "mean_basin_volumes_Å3": {"Nb": 13.2, "Ir": 20.6, "In": 19.7}}, "ground_state": {"method": "r²SCAN", "program": "our DFT code", "energy_above_hull_meV_per_atom": 11, "magnetic_order": "none"}, "run_times": {"this_property": ["Our DFT code, r²SCAN single point with Bader charges (10 atoms, 500 k-points): 25 s on 4 vCPUs (Intel Xeon)."]}}